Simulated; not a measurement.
{"formula": "BaCu6As2", "space_group": "P4/mmm", "property": "plasma frequency and Fermi velocity", "method": {"name": "r²SCAN", "program": "The DFT code and BoltzTraP2 26.3.1", "known_error": "In our tests on 28 metals, its plasma frequencies missed the measured ones by 13% in the median and were mostly too high, most of all in the magnets Fe and FeSn, at 1.7 and 2.6 times the measured."}, "notes": ["BoltzTraP2 interpolated the bands from 135 irreducible k-points. The sums over the Fermi surface are at 300 K, without spin–orbit coupling. The plasma frequency is Drude's, unscreened. All electrons are taken to have one mean free path λ, which isn't calculated. Correlations that make electrons heavier are left out."], "structure": {"cell": {"a": 4.158, "c": 8.801}, "sites": [["Ba", "1a", 0, 0, 0], ["Cu", "1b", 0, 0, 0.5], ["Cu", "1d", 0.5, 0.5, 0.5], ["Cu", "4i", 0, 0.5, 0.3429], ["As", "2h", 0.5, 0.5, 0.2032]], "relaxed_in": "r²SCAN", "starting_structure": "a calculated one from the Materials Project"}, "values": {"plasma_frequency_eV": 4.36, "rms_fermi_velocity_1e5_m_per_s": 5.96, "resistivity_times_mean_free_path_1e-16_ohm_m2": 17.6, "lowest_plasma_frequency_eV": 3.4, "highest_plasma_frequency_eV": 4.77, "resistivity_times_mean_free_path_along_best_axis_1e-16_ohm_m2": 15.3, "resistivity_times_mean_free_path_along_worst_axis_1e-16_ohm_m2": 25.5}, "ground_state": {"method": "r²SCAN", "program": "dft", "energy_above_hull_meV_per_atom": 14, "magnetic_order": "none"}, "notes_on_the_results": {"notes": ["The plasma frequency is 4.77 eV in the ab plane and 3.40 along c, with a root mean square of 4.36.", "The resistivity times λ is 15.3 × 10⁻¹⁶ Ω m² in the ab plane and 25.5 along c, with a harmonic mean of 17.6."]}, "run_times": {"this_property": ["r²SCAN single point with band energies, 2 runs (9 atoms, 294 k-points): 18 s (bands at 60 k-points) and 27 s (bands at 135 k-points) on 4 vCPUs (AMD EPYC).", "r²SCAN single point with band energies (9 atoms, 294 k-points, bands at 320 k-points): 19 s on 16 vCPUs (AMD EPYC).", "BoltzTraP2, band interpolation and Boltzmann transport, 2 runs (9 atoms, 6 bands): 12 s (60 irreducible k-points) and 14 s (135 irreducible k-points) on 4 vCPUs (AMD EPYC).", "Together these used 9.8 vCPU-minutes."]}}